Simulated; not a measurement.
{"formula": "ZnAl2O4", "space_group": "Fd-3m", "property": "the electronic and static permittivities, Born charges and optical vibrations at Γ", "method": {"name": "the dielectric response, starting from the crystal as relaxed in revPBE+D3", "program": "our DFT code", "run_in": "revPBE+D3", "as_run": ["Our DFT code calculated the response to a field and the vibrations at Γ by perturbation theory in revPBE+D3, for the relaxed crystal."], "by_quantity": ["birefringence: revPBE+D3, of the electrons alone, at long wavelengths; in size", "refractive index: revPBE+D3, of the electrons alone, at long wavelengths"], "in_general": "Perturbation theory gives the electronic permittivity and, except in most magnets, the Born charges. Where it can't take the ground state's functional, another stands in. Harmonic vibrations give the ions' part. Against measurements, r²SCAN's electronic permittivity was typically 5% off (HSE06's 2%), at worst 31% high or 66% low, and the top frequency 3%. Across 120 crystals, r²SCAN's static permittivity was typically 4% off below 20, and 21% above. Our DFT code gives the electrons' response and force constants. A repeat uses VASP. Our own scripts take slopes where runs give only forces or Berry phases, impose symmetry and sum rules, find the modes, and apply Gonze and Lee's formulas."}, "notes": ["Our DFT code calculated the response to a field and the vibrations at Γ by perturbation theory in revPBE+D3, for the relaxed crystal."], "structure": {"origin_choice": 2, "cell": {"a": 8.115}, "sites": [["Zn", "8a", 0.125, 0.125, 0.125], ["Al", "16d", 0.5, 0.5, 0.5], ["O", "32e", 0.264, 0.264, 0.264]], "relaxed_in": "revPBE+D3", "starting_structure": "a measured one from the Crystallography Open Database"}, "values": {"electronic_permittivity": 3.43, "static_permittivity": 9.0, "refractive_index": 1.852, "birefringence": 0, "lowest_optical_vibration_at_Γ_in_cm⁻¹": 190, "highest_vibration_at_Γ_without_the_longitudinal_shift_in_cm⁻¹": 762, "highest_vibration_at_Γ_with_the_longitudinal_shift_in_cm⁻¹": 809}, "notes_on_the_results": {"notes": ["Electronic permittivity ε∞, with the ions held: 3.43. Well below the gap and above the vibrations, the mean gives a refractive index of 1.852.", "Born charges in e, as means over directions: Zn +2.11, Al +2.91, O −1.98 (principal values −2.25, −1.85 and −1.85).", "Static permittivity, with the ions free and the cell held: 8.97. Of the 5.54 that the ions add to the mean, 3.37 comes from the vibration at 475 cm⁻¹ (kinetic energy 61% Al and 35% O), 0.87 from that at 211 cm⁻¹ (55% Zn, 23% O and 22% Al) and 0.72 from that at 536 cm⁻¹ (50% O and 45% Al). The polar vibrations' mean frequency, weighted by what each adds and taken over inverse squares, is 380 cm⁻¹.", "Optical vibrations at Γ, without the longitudinal shift, in cm⁻¹: 190 (×3), 211* (×3), 245 (×3), 353 (×3), 384 (×2), 410 (×2), 464 (×3), 475* (×3), 498 (×3), 536* (×3), 590 (×2), 644 (×3), 648* (×3), 655, 753, 762. Those marked * are infrared-active. The lowest one's kinetic energy is 94% Zn, and the highest one's 100% O. With the field that a long polar wave brings, the highest frequency in any direction is 809 cm⁻¹, and that vibration's kinetic energy is 56% O and 42% Al."]}, "run_times": {"this_calculation": ["Our DFT code, revPBE+D3 DFPT Γ-point phonons, permittivity and Born charges with their ground state (14 atoms, 4×4×4 k-mesh, 4×4×4 k-mesh for the field's response in a reduced basis): 67 s on 4 vCPUs (AMD EPYC)."]}}